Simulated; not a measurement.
{"formula": "MoNi2Au", "space_group": "P4/mmm", "property": "electric field gradients and quadrupole couplings", "method": {"name": "r²SCAN", "program": "our DFT code", "known_error": "These runs use's own PAW data, which differ from the ground state's."}, "notes": ["The gradients are for atoms at rest. Vzz is the tensor's principal value of largest size. A coupling is the size of eQVzz/h, for the isotope's tabulated quadrupole moment Q (Stone, IAEA, INDC(NDS)-0833, 2021).", "Spin–orbit coupling is left out, which can move the gradients at and beside Au. In our tests it moved some heavy elements' by next to nothing, and Bi's in Bi₂Se₃ by over half."], "caution": "Some of these results are doubtful; see the notes after them.", "values": {"sites": {"Mo": {"Vzz_1e21_V_per_m2": 2.14, "asymmetry": 0.0, "isotope": "95Mo", "quadrupole_coupling_size_MHz": 1.14, "highest_NQR_line_MHz": 0.342}, "Ni": {"Vzz_1e21_V_per_m2": -0.37, "asymmetry": 0.0, "isotope": "61Ni", "quadrupole_coupling_size_MHz": 1.44, "highest_NQR_line_MHz": 0.719}, "Au": {"Vzz_1e21_V_per_m2": 12.6, "asymmetry": 0.0, "Vzz_axis": "along c", "isotope": "197Au", "quadrupole_coupling_size_MHz": 167, "highest_NQR_line_MHz": 83.5}}}, "structure": {"cell": {"a": 2.692, "c": 7.42}, "sites": [["Mo", "1a", 0, 0, 0], ["Ni", "2h", 0.5, 0.5, 0.2376], ["Au", "1b", 0, 0, 0.5]], "relaxed_in": "r²SCAN", "starting_structure": "a calculated one from the Alexandria database"}, "ground_state": {"method": "r²SCAN", "program": "our DFT code", "energy_above_hull_meV_per_atom": 95, "magnetic_order": "none"}, "notes_on_the_results": {"notes": ["By Löwdin's projections in our DFT code, Au's d orbitals hold 9.70 electrons, and dxy + dx²−y² − (dxz + dyz)/2 − dz² is −0.01, with z along the axis of Vzz. These counts move charge from anions to cations, so they compare only between sites with like neighbours, and to about 0.03 electron. A positive imbalance makes Vzz more positive, but uneven p orbitals, which aren't counted, often outweigh it.", "The gradient at Au is less sure than the known error says. Those of linear gold(I) were 11 to 38% too small, and those of square-planar gold(III) up to 1.9 mm/s off, most of all where the measured one is near zero.", "The gradient at Ni is less sure than the known error says. In our repeats of gradients over 0.3 × 10²¹ V/m² that passed our other checks, our DFT code's and VASP's sizes differed by over a quarter at 17 of 48 sites of Ni, against 4% of the sites of most other elements.", "At Mo and Ni, a coarser mesh of k-points may change the gradient by up to a quarter, or by 0.04 × 10²¹ V/m² where it is small."]}, "run_times": {"this_property": ["Our DFT code, r²SCAN single point with electric field gradients (4 atoms, 18,502 k-points): 2.0 min on 4 vCPUs (Intel Xeon).", "Our DFT code, r²SCAN single point with electric field gradients on a coarser k-mesh as a check (4 atoms, 7,168 k-points): 72 s on 4 vCPUs (Intel Xeon).", "Our DFT code, r²SCAN single point (4 atoms, 3,888 k-points): 36 s on 4 vCPUs (Intel Xeon).", "Together these used 15 vCPU-minutes."]}}